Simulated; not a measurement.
{"formula": "ScPd2Cd", "space_group": "Fm-3m", "property": "optical response and colour of a metal", "method": {"name": "r²SCAN", "program": "dft", "known_error": "In our tests on 21 metals, its reflectance near 633 nm missed the measured one by 4 percentage points in the median, but by 19 to 28 in copper, TiN and AuAl₂, and in an earlier test by 38 in VN."}, "notes": ["The spectrum is that of independent particles, without local fields or spin–orbit coupling. The free electrons' damping isn't calculated, but taken as 0.1 eV. The transitions between bands are smeared by 0.1 eV, and their lifetimes, which would smooth peaks and dips, are left out.", "A reflectance is a flat surface's at normal incidence, and the colour is that of its mirror reflection in daylight. They and ε are means over polarisations. The film is free-standing and has that mean ε, and the sunlight is AM1.5G. The sphere is far smaller than the wavelength, and a value for a range is a mean over photon energy. The dip is the lowest clear local minimum from 390 to 750 nm, and its place is only rough.", "The lowest plasmon is taken as the first energy at which ε₁ rises through zero with an ε₂ under 2, or under 5 if that zero is sharp. The strongest peak of energy loss can lie far higher. Over 8 eV ε₁ often grazes zero, so the plasmon can be many eV wide, and another zero could have counted. Its energy hasn't been tested against measurement."], "structure": {"cell": {"a": 6.509}, "sites": [["Sc", "4a", 0, 0, 0], ["Pd", "8c", 0.25, 0.25, 0.25], ["Cd", "4b", 0.5, 0.5, 0.5]], "relaxed_in": "r²SCAN", "starting_structure": "a calculated one from the Open Quantum Materials Database"}, "values": {"unscreened_plasma_energy_of_free_electrons_eV": 6.54, "lowest_plasmon_eV": 10.72, "interband_onset_eV": null, "reflectance_percent": {"450 nm": 38, "550 nm": 36, "633 nm": 38, "650 nm": 40}, "permittivity_at_633_nm": {"ε1": -0.57, "ε2": 7.1}, "dip_in_reflectance": {"wavelength_nm": 520, "reflectance_percent": 35}, "interband_ε2": {"0.5 eV": 41, "0.75 eV": 20, "1 eV": 7.7, "1.25 eV": 4.1, "1.5 eV": 2.9, "2 eV": 7.0, "3 eV": 11, "5 eV": 8.6}, "plasmonic_quality_−ε1/ε2_at_633_nm": 0.08, "colour_CIELAB": {"L*": 67, "a*": 3, "b*": -1, "C*": 3}, "sunlight_absorbed_by_an_opaque_piece_percent": 36, "daylight_through_a_10_nm_film_percent": 47, "absorption_of_a_small_sphere_in_water_um2_per_um3": {"400 to 700 nm": 22, "700 to 1350 nm": 8.6}, "mean_interband_ε2_from_800_to_2500_nm": 12}, "ground_state": {"method": "r²SCAN", "program": "dft", "energy_above_hull_meV_per_atom": 0, "magnetic_order": "none"}, "notes_on_the_results": {"notes": ["The mean ε₁ first rises through zero at 2.04 eV, but with an ε₂ of 7.7 that is too damped to count as a plasmon. The lowest zero that is sharp, or has little loss, is the plasmon at 10.72 eV.", "Up to 8 eV, the mean ε₂ of the transitions between bands has local peaks of 14 at 3.5 eV and 5.7 at 6.1 eV. It is already over 1 at 0.3 eV, the lowest energy that is looked at, so no onset is given. A clear window, in which it stays under 1 just above the plasmon, is looked for only where the plasmon lies under 5 eV.", "Between 0.5 and 5 eV, a small sphere of it in water absorbs with its most prominent peak at 1.74 eV, where its cross-section for each volume is 37 μm² per μm³ and ε is −4.2 + 4.9i. By 5 eV that cross-section has risen further, to 62. The sphere's plasmon needs ε₁ near −3.5 and a small ε₂."]}, "run_times": {"this_property": ["r²SCAN single point with independent-particle optics (4 atoms, 1,024 k-points, 72 bands, k·p interpolation between the k-points): 15 s on 4 vCPUs (AMD EPYC)."]}}